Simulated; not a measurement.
{"formula": "HfZrIr2", "space_group": "Cmcm", "property": "relaxed structure and formation energy", "method": {"name": "r²SCAN", "program": "our DFT code", "known_error": "On alloys and other crystals with few anions or none in our tests, it missed measured formation enthalpies by 0.05 eV per atom and volumes by 1.5% on average. Its competing phases and elements may have used any of our builds. Put on one zero, their energies agreed within 0.13 meV per atom in nine of ten, but about one magnetic run in fifty ended in another state."}, "notes": ["A learned potential took the relaxation's first steps, and DFT finished it. No distortion of lower symmetry was looked for, except any that an order of spins or orbitals brings, so the crystal may be unstable against one.", "The values with spin–orbit coupling rest on a further run, with no atom moved. All the others leave it out. In our tests on six compounds, our DFT code and VASP differed by 0.01 eV per atom on average in the coupling's effect on the formation energy.", "The hull is built from a list of measured and predicted phases of these elements, in the same method. Most of those were relaxed by a learned potential and then loosely by DFT, which in a few left the potential's cell as it was.", "In our tests the cohesive energies of 22 transition metals missed by 0.4 eV per atom on average, and a compound carries its elements' errors in proportion.", "The states at the Fermi level are averaged over about 0.1 eV.", "A label such as Ir1 counts that element's sites, in the structure's order.", "The formation energy is relative to hcp Hf, ω-Zr (lower in r²SCAN than its usual form) and fcc Ir."], "structure": {"cell": {"a": 3.389, "b": 19.729, "c": 4.328}, "sites": [["Hf", "4c", 0, 0.1957, 0.25], ["Zr", "4c", 0, 0.9384, 0.25], ["Ir", "4c", 0, 0.3316, 0.25], ["Ir", "4c", 0, 0.5568, 0.25]], "relaxed_in": "r²SCAN", "before_relaxation": {"source": "a calculated one from the Open Quantum Materials Database", "space_group": "Cmcm", "cell": {"a": 3.382, "b": 19.847, "c": 4.374}, "sites": [["Hf", "4c", 0, 0.1958, 0.25], ["Zr", "4c", 0, 0.9385, 0.25], ["Ir", "4c", 0, 0.3308, 0.25], ["Ir", "4c", 0, 0.5571, 0.25]]}}, "values": {"formation_energy_eV_per_atom": -0.987, "energy_above_hull_meV_per_atom": 49, "cohesive_energy_eV_per_atom": 7.56, "band_gap_eV": 0.0, "states_at_fermi_level_per_eV_per_atom": 0.31, "unenhanced_sommerfeld_coefficient_mJ_per_K2_per_mol_of_atoms": 0.73, "density_g_per_cm3": 15.01, "volume_Å3_per_atom": 18.09, "magnetic_order": "none", "formation_energy_with_spin_orbit_eV_per_atom": -0.974, "band_gap_with_spin_orbit_eV": 0.0, "states_at_fermi_level_with_spin_orbit_per_eV_per_atom": 0.33, "dimensions_of_bonding": 3, "is_polar": false, "nearest_neighbours_Å": {"Hf–Ir": 2.68, "Zr–Ir": 2.7}, "neighbours": {"Hf": "7 Ir (1 at 2.68, 4 at 2.80 and 2 at 3.22 Å), 6 Hf (2 at 3.39 and 4 at 3.48 Å) and 2 Zr at 3.42 Å", "Zr": "8 Ir (2 at 2.70, 4 at 2.75 and 2 at 2.89 Å), 4 Zr (2 at 3.25 and 2 at 3.39 Å) and 2 Hf at 3.42 Å", "Ir1": "5 Hf (1 at 2.68 and 4 at 2.80 Å), 2 Zr at 2.70 Å and 2 Ir at 3.09 Å", "Ir2": "6 Zr (4 at 2.75 and 2 at 2.89 Å), 4 Ir (2 at 3.09 and 2 at 3.11 Å) and 2 Hf at 3.22 Å"}, "lowest_mixture_of_other_formulas": [{"formula": "HfZr2Ir3", "space_group": "Immm", "share_of_atoms": 0.75, "formation_energy_eV_per_atom": -1.014, "structure_is_from": "Alexandria"}, {"formula": "HfIr", "space_group": "Cmcm", "share_of_atoms": 0.25, "formation_energy_eV_per_atom": -1.053, "structure_is_by_analogy": true}], "energy_above_that_mixture_meV_per_atom": 37}, "notes_on_the_results": {"notes": ["The crystal lies 49 meV per atom above another structure of this formula, one from OQMD in space group Cmcm too but with its atoms arranged differently. That structure has a formation energy of −1.036 eV per atom and 18.0 Å³ per atom, and is listed with 8 atoms in its primitive cell. On its own mesh of k-points, that structure's gap is zero in r²SCAN.", "No lower state came from starting with parallel spins."]}, "run_times": {"relaxation_and_ground_state": ["The learned potential PET-MAD, first guess at the structure, which DFT may not use (8 atoms): 16 s on 4 vCPUs (AMD EPYC).", "Our DFT code, r²SCAN single point, 5 runs (8 atoms): from 15 s (80 k-points, spin-polarised) to 34 s (640 k-points) on 4 vCPUs (Intel Xeon), summing to 2.2 min.", "Our DFT code, r²SCAN relaxation, 2 runs (8 atoms): 10 s (336 k-points, 7 steps) and 14 s (640 k-points, 6 steps) on 16 vCPUs (AMD EPYC).", "Our DFT code, r²SCAN single point with band energies (8 atoms, 384 k-points, bands at 280 k-points): 8 s on 16 vCPUs (AMD EPYC).", "Our DFT code, r²SCAN single point with density of states (8 atoms, 189 k-points, 1,512-point k-mesh for the density of states): 20 s on 16 vCPUs (Intel Xeon).", "Our DFT code, r²SCAN+SOC single point with density of states (8 atoms, 189 k-points, 1,512-point k-mesh for the density of states): 31 s on 16 vCPUs (AMD EPYC).", "Together these used 32 vCPU-minutes."]}}